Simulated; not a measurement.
{"formula": "B4C", "space_group": "R-3m", "property": "Seebeck coefficient against doping and temperature", "of": {"carriers": "holes"}, "method": {"name": "Boltzmann equation at a constant relaxation time, on r²SCAN's bands with spin–orbit coupling", "program": "The DFT code and BoltzTraP2 26.3.1"}, "notes": ["BoltzTraP2 interpolated the bands from 441 k-points that symmetry leaves distinct, and misses further points near the edges by about 1 meV.", "Each mass is that of one parabolic band with as many holes and the same conductivity or Seebeck coefficient.", "The values without an axis are for grains of all orientations side by side.", "While one sign of carrier conducts, the coefficient depends on how the relaxation time changes with energy, and not on its length. The second set of values has scattering in proportion to the density of states, which in doped crystals missed measurements by more, nearly always falling short, and sometimes had the wrong sign.", "The highest power factor is sought among the dopings of 10¹⁷ to 10²¹ per cm³ that give the coefficient the carriers' own sign, and leave the Fermi level within 0.5 eV of the gap.", "Doping only moves the Fermi level in the static crystal's bands, which is crude at 10²¹ per cm³. Phonon drag and polarons are left out, and whether the crystal can be so doped or so heated isn't calculated.", "The remaining notes are on the crystal's structure and ground state.", "A real form can lie above another if it is made at high pressure or temperature. DFT can also misrank two forms, as r²SCAN puts rutile above anatase, and hcp Co above bcc.", "The gap in r²SCAN is typically 20 to 30% too narrow, by our tests."], "caution": "Some of these results are doubtful; see the notes after them.", "structure": {"cell": {"a": 5.632, "c": 12.076}, "sites": [["B", "18h", 0.1079, 0.8921, 0.3861], ["B", "18h", 0.166, 0.834, 0.1404], ["C", "3a", 0, 0, 0], ["C", "6c", 0, 0, 0.1098]], "relaxed_in": "r²SCAN", "starting_structure": "a calculated one from the Alexandria database"}, "values": {"net_doping_per_cm3": [1e+18, 1e+19, 1e+20, 1e+21], "seebeck_coefficient_microvolt_per_K": {"300 K": [659, 460, 264, 83], "600 K": [724, 526, 327, 134], "900 K": [760, 562, 363, 168]}, "seebeck_coefficient_with_scattering_by_density_of_states_microvolt_per_K": {"300 K": [628, 430, 239, 80], "600 K": [710, 512, 315, 128], "900 K": [746, 548, 350, 154]}, "seebeck_coefficient_by_axis_microvolt_per_K": {"a": {"300 K": [658, 460, 264, 84], "600 K": [724, 526, 328, 135], "900 K": [762, 564, 365, 170]}, "c": {"300 K": [659, 461, 264, 83], "600 K": [724, 525, 327, 133], "900 K": [759, 560, 362, 166]}}, "conductivity_over_relaxation_time_1e18_per_ohm_m_s": {"300 K": [0.039, 0.39, 3.9, 36], "600 K": [0.036, 0.36, 3.6, 34], "900 K": [0.034, 0.34, 3.4, 32]}, "conductivity_over_relaxation_time_by_axis_1e18_per_ohm_m_s": {"a": {"300 K": [0.024, 0.24, 2.3, 21], "600 K": [0.022, 0.22, 2.2, 20], "900 K": [0.02, 0.2, 2.0, 19]}, "c": {"300 K": [0.071, 0.71, 7.0, 64], "600 K": [0.065, 0.65, 6.5, 61], "900 K": [0.061, 0.6, 6.0, 57]}}, "undoped_seebeck_coefficient_microvolt_per_K": {"900 K": 356}, "undoped_seebeck_coefficient_with_scattering_by_density_of_states_microvolt_per_K": {"900 K": 536}, "undoped_seebeck_coefficient_by_axis_microvolt_per_K": {"a": {"900 K": -27}, "c": {"900 K": 796}}, "undoped_conductivity_over_relaxation_time_1e18_per_ohm_m_s": {"900 K": 0.0005}, "undoped_conductivity_over_relaxation_time_by_axis_1e18_per_ohm_m_s": {"a": {"900 K": 0.0004}, "c": {"900 K": 0.0007}}, "undoped_carriers_of_each_sign_per_cm3": {"900 K": 9900000000000000.0}, "fermi_level_below_the_valence_band_top_eV": {"300 K": [-0.14, -0.08, -0.01, 0.09], "600 K": [-0.32, -0.2, -0.08, 0.07], "900 K": [-0.53, -0.35, -0.16, 0.05]}, "conductivity_mass_in_electron_masses": {"300 K": [0.71, 0.71, 0.72, 0.79], "600 K": [0.78, 0.78, 0.78, 0.83], "900 K": [0.83, 0.83, 0.84, 0.88]}, "seebeck_mass_in_electron_masses": {"300 K": [3.6, 3.6, 3.5, 2.9], "600 K": [3.0, 3.0, 2.9, 2.6], "900 K": [2.6, 2.6, 2.6, 2.4]}, "highest_power_factor_over_relaxation_time_1e10_W_per_m_K2_s": {"300 K": 35, "600 K": 64, "900 K": 90}, "doping_at_that_power_factor_per_cm3": {"300 K": 3e+20, "600 K": 6e+20, "900 K": 9e+20}, "seebeck_coefficient_at_that_power_factor_microvolt_per_K": {"300 K": 166, "600 K": 174, "900 K": 174}, "gap_of_these_bands_eV": 1.79}, "ground_state": {"method": "r²SCAN", "program": "dft", "energy_above_hull_meV_per_atom": 78, "magnetic_order": "none"}, "notes_on_the_results": {"notes": ["The bands have a gap of 1.79 eV, against a gap of 1.79 eV without spin–orbit coupling.", "Within 0.3 eV of their top, the valence bands have maxima at a point near k = (0.32, 0, 0.29) (6 valleys). Here k is in the reciprocal axes of the conventional cell. Valleys with a barrier of under 15 meV between them count as one.", "The undoped values hang on the gap, and the coefficient above all on the assumption that electrons and holes have the same relaxation time. At 900 K they hold only for a perfect crystal, since a real one's defects can outnumber so few carriers. At 900 K the coefficient can be tens of μV/K off, since the sums count no state over 18 kT from the Fermi level. At 300 and 600 K the gap is too wide for the sums to give them.", "The remaining notes are on the crystal's structure and ground state.", "The crystal lies 78 meV per atom above another structure of this formula, one from the Materials Project in space group Cm."], "on_the_method": {"known_error": "In our only tests with gaps over 1 eV in r²SCAN, on three oxides and TiCoSb, whose gaps reach 2.2 eV, it fell short of all 14 measured coefficients, typically by a third."}}, "run_times": {"this_property": ["r²SCAN+SOC single point with band energies, 3 runs (15 atoms, 80 k-points): from 7 s (bands at 44 k-points) to 23 s (bands at 261 k-points) on 16 vCPUs, summing to 43 s.", "BoltzTraP2, band interpolation and Boltzmann transport (15 atoms, 6 bands, 441 irreducible k-points): 9 s on 4 vCPUs (AMD EPYC).", "BoltzTraP2, band interpolation and search for valleys (15 atoms, 6 bands, 441 irreducible k-points): 5 s on 4 vCPUs (AMD EPYC).", "Together these used 12 vCPU-minutes."]}}